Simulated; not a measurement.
{"formula": "K3AgAu2Cl9", "space_group": "P-3m1", "property": "optical response and colour of a metal", "method": {"name": "r²SCAN+rVV10", "program": "dft", "known_error": "In our tests on 21 metals, its reflectance near 633 nm missed the measured one by 4 percentage points in the median, but by 19 to 28 in copper, TiN and AuAl₂, and in an earlier test by 38 in VN."}, "notes": ["The spectrum is that of independent particles, without local fields or spin–orbit coupling. The free electrons' damping isn't calculated, but taken as 0.1 eV. The transitions between bands are smeared by 0.1 eV, and their lifetimes, which would smooth peaks and dips, are left out.", "A reflectance is a flat surface's at normal incidence, and the colour is that of its mirror reflection in daylight. They and ε are means over polarisations. The film is free-standing and has that mean ε, and the sunlight is AM1.5G. The sphere is far smaller than the wavelength, and a value for a range is a mean over photon energy. The dip is the lowest clear local minimum from 390 to 750 nm, and its place is only rough.", "The lowest plasmon is taken as the first energy at which ε₁ rises through zero with an ε₂ under 2, or under 5 if that zero is sharp. The strongest peak of energy loss can lie far higher."], "caution": "The crystal's structure or ground state is in some doubt; see the notes after the results.", "structure": {"cell": {"a": 7.123, "c": 8.723}, "sites": [["K", "1a", 0, 0, 0], ["K", "2d", "1/3", "2/3", 0.3463], ["Ag", "1b", 0, 0, 0.5], ["Au", "2d", "1/3", "2/3", 0.8361], ["Cl", "3e", 0.5, 0, 0], ["Cl", "6i", 0.1672, 0.8328, 0.6718]], "relaxed_in": "r²SCAN+rVV10", "starting_structure": "a calculated one from the Alexandria database"}, "values": {"unscreened_plasma_energy_of_free_electrons_eV": 2.65, "least_unscreened_plasma_energy_over_polarisations_eV": 2.2, "polarisation_of_plasmon_and_onset": "across c", "lowest_plasmon_eV": 2.27, "interband_onset_eV": null, "width_of_clear_window_above_plasmon_eV": 1.64, "reflectance_percent": {"450 nm": 2, "550 nm": 19, "633 nm": 51, "650 nm": 58}, "permittivity_at_633_nm": {"ε1": -1.2, "ε2": 0.95}, "dip_in_reflectance": {"wavelength_nm": 440, "reflectance_percent": 2}, "interband_ε2": {"0.5 eV": 56, "0.75 eV": 16, "1 eV": 9.1, "1.25 eV": 4.1, "1.5 eV": 1.8, "2 eV": 0.88, "3 eV": 0.46, "5 eV": 2.3}, "plasmonic_quality_−ε1/ε2_at_633_nm": 1.3, "colour_CIELAB": {"L*": 56, "a*": 24, "b*": 63, "C*": 67}, "sunlight_absorbed_by_an_opaque_piece_percent": 48, "daylight_through_a_10_nm_film_percent": 90, "width_of_hyperbolic_range_eV": 0.0, "absorption_of_a_small_sphere_in_water_um2_per_um3": {"400 to 700 nm": 19, "700 to 1350 nm": 42}, "mean_interband_ε2_from_800_to_2500_nm": 13}, "ground_state": {"method": "r²SCAN+rVV10", "program": "dft", "energy_above_hull_meV_per_atom": 42, "magnetic_order": "none"}, "notes_on_the_results": {"notes": ["The free electrons' plasma energy is 2.65 eV (2.8 across c and 2.2 along c). The plasmon is given for light polarised across c, where the crystal conducts best. With the transitions between bands, the lowest plasmon lies at 2.27 eV, where that polarisation's ε₁ rises through zero and ε₂, with the free electrons' part, is 0.87. By axis, the lowest plasmons are: 2.27 eV across c and 2.32 eV (a zero at 0.26 eV is too damped) along c.", "Up to 8 eV, the mean ε₂ of the transitions between bands has local peaks of 64 at 0.4 eV, 2.7 at 4.4 eV and 1.2 at 6.5 eV. For light polarised across c, the ε₂ of the transitions between bands is already over 1 at 0.3 eV, the lowest energy that is looked at, so no onset is given. But it falls under 1 higher up. Counting only energies below 5 eV, it stays there longest from 1.62 eV, and that stretch ends at 3.91 eV. It stays under 1 from the plasmon up to 3.91 eV, which is a clear window of 1.64 eV.", "At 633 nm, depending on the polarisation, it reflects 49% across c and 54% along c, a contrast of 5 points.", "Between 0.5 and 5 eV, a small sphere of it in water absorbs with its most prominent peak at 1.67 eV, where its cross-section for each volume is 142 μm² per μm³ and ε is −3.3 + 1.1i for the polarisation that absorbs most. The sphere's plasmon needs ε₁ near −3.5 and a small ε₂.", "From 0.3 eV, the lowest energy that is looked at, to 0.46 eV, ε₁ is negative for one polarisation and positive for another. But to count as hyperbolic it has to be larger in size than ε₂ in both, and no such range is 0.05 eV wide. Within that stretch it comes nearest at 0.31 eV, where ε is −41 + 68i across c and 27 + 39i along c.", "The remaining notes are on the crystal's structure and ground state.", "In our runs, under 1% of the halogen-rich crystals that began from a measured structure were metals without moments. So the real crystal may distort, split its valences or take moments, and have a gap, though HSE06 seldom opened one in such a metal's own structure."]}, "run_times": {"this_property": ["r²SCAN+rVV10 single point with independent-particle optics (15 atoms, 144 k-points, 181 bands, k·p interpolation between the k-points): 2.7 min on 4 vCPUs (Intel Xeon)."]}}